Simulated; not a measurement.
{"material": "I4/m Ti₄O₅(001) on P6₃/mmc Tm(10-11)", "family": "joints between two conductors", "design": {"substrate": "Tm", "film": "Ti4O5", "fit": 1}, "method": "One abrupt interface between two stoichiometric slabs in vacuum, at 0 K, with the film strained to the substrate. Each crystal was relaxed beforehand in r²SCAN+rVV10 in VASP. The learned potential PET-MAD ranked its faces and endings, and with D3 chose the arrangement, and but for a ferromagnet set the film's thinning and inner displacements and each slab's far face, which DFT holds as they are. r²SCAN+rVV10 in our DFT code (PAW, 480 eV, dipole correction) relaxed up to 6 Å on each side of the interface, and the same atoms of each slab alone, for up to three pairs of endings. The values are those of the pair with the highest work of separation less what its two cuts cost in the potential.", "check_against_measurements": {"summary": "The works were compared with published values for 30 pairs. The 6 pairs of solid elements, whose values rest on estimated surface energies, were 0.27 J/m² off (root mean square), but the 24 of a metal on a carbide, nitride or boride, mostly measured as liquid drops and then raised by 28% (the median by which the solid metals' calculated surface energies exceed their liquids' measured surface tensions), were 1.3 J/m² too high on average, and their differences hardly beat predicting none (1.15 against 1.26 J/m²). The work functions of 41 faces, nearly all of elements, were 0.31 eV off, and 0.11 eV too low on average. Works between other compounds, and the distance, are unchecked. About a fifth of the library was added after this comparison: most of its magnets, ordered alloys and semimetals, every crystal of over 24 atoms, and those with Pr, Nd or a noble gas.", "properties": {"work of separation": {"bar": "missed, with an error in a change of 1.18 J/m², against a bar of 0.45 and 1.44 for predicting no change", "least_change_taken_as_resolved": "1.45 J/m²"}, "contact potential": {"bar": "missed, with an error in a change of 0.41 eV, against a bar of 0.30 and 0.82 for predicting no change", "least_change_taken_as_resolved": "0.45 eV"}}}, "known_limit": "Where our DFT code holds a lanthanide's 4f shell in the core, it uses pslibrary's PAW files with an added f projector. That projector was set by agreement with VASP, so a repeat in VASP isn't wholly independent.", "warnings": ["The 4f electrons of Tm are held in the core, as for a trivalent atom.", "Nothing tests whether the two crystals would react, or whether this interface could be grown. Other faces, endings or oxygen contents can give very different values."], "substrate": {"formula": "Tm", "space_group": "P6_3/mmc", "lattice_lengths_A": [3.548, 3.548, 5.491], "face": "(10-11)", "cells_in_the_ending": 1, "outer_planes_before_relaxing": "Tm, Tm at 0.4 Å, Tm at 2.7 Å", "bare_work_function_eV": 3.34}, "film": {"formula": "Ti4O5", "space_group": "I4/m", "lattice_lengths_A": [6.59, 6.59, 4.143], "face": "(001)", "cells_in_the_ending": 1, "outer_planes_before_relaxing": "Ti₄O₅, Ti₄O₅ at 2.1 Å", "bare_work_function_eV": 2.05}, "fit": "3 cells of Ti₄O₅(001) on 6 of Tm(10-11), with [100] along [2-1-1-3], in 134.0 Å² and 222 atoms; the film is strained by +4.4% and −1.5% in the plane and −0.7% along its normal", "values": {"work_of_separation_J_per_m2": 2.24, "shortest_distance_across_A": 2.18, "contact_potential_eV": -1.29}, "standard_errors": {}, "definitions": {"work_of_separation_J_per_m2": "The energy to part the interface into two relaxed slabs, with the film still strained.", "shortest_distance_across_A": "The shortest distance between an atom of the substrate and one of the film.", "contact_potential_eV": "The film's work function less the substrate's, on the bare faces that join."}, "search": ["the learned potential PET-MAD, with D3's dispersion, relaxed 32 placings, and has a work of separation of 2.16 J/m² for this one", "Tm ends, before relaxing and in one cell of its face, in Tm, Tm at 0.4 Å, Tm at 2.7 Å", "Ti₄O₅ ends, before relaxing and in one cell of its face, in Ti₄O₅, Ti₄O₅ at 2.1 Å", "the potential has no spin, and was given Y in place of Tm"], "other_endings": [], "bonding": "shortest distance across 2.18 Å (O–Tm, the film's atom first); contacts within 1.17 times their covalent radii and 0.7 Å of both atoms' shortest: O–Tm 11.9 per nm² at 2.18–2.66 Å, Ti–Tm 6.7 per nm² at 2.81–3.15 Å", "structure": {"cell_A": [[1.774, 6.293, 0.0], [-19.513, 6.293, 0.0], [0.0, 0.0, 38.4]], "symbols": "Tm Tm Tm Tm Tm Tm Tm Tm Tm Tm Tm Tm Tm Tm Tm Tm Tm Tm Tm Tm Tm Tm Tm Tm Tm Tm Tm Tm Tm Tm Tm Tm Tm Tm Tm Tm Tm Tm Tm Tm Tm Tm Tm Tm Tm Tm Tm Tm Tm Tm Tm Tm Tm Tm Tm Tm Tm Tm Tm Tm Ti Ti Ti Ti O O O O O Ti Ti Ti Ti O O O O O Ti Ti Ti Ti O O O O O Ti Ti Ti Ti O O O O O Ti Ti Ti Ti O O O O O Ti Ti Ti Ti O O O O O Ti Ti Ti Ti O O O O O Ti Ti Ti Ti O O O O O Ti Ti Ti Ti O O O O O Ti Ti Ti Ti O O O O O Ti Ti Ti Ti O O O O O Ti Ti Ti Ti O O O O O Ti Ti Ti Ti O O O O O Ti Ti Ti Ti O O O O O Ti Ti Ti Ti O O O O O Ti Ti Ti Ti O O O O O Ti Ti Ti Ti O O O O O Ti Ti Ti Ti O O O O O", "substrate_atoms": 60, "positions_from_the_learned_potential_A": [[-15.96, 7.31, 7.1], [-15.97, 10.68, 7.54], [-14.19, 8.78, 9.76], [-15.97, 5.87, 10.23], [-15.97, 10.28, 12.6], [-14.19, 7.39, 13.05], [-15.98, 5.56, 15.4], [-15.89, 8.86, 15.79], [-14.09, 7.28, 18.42], [-14.18, 10.56, 18.58], [-12.41, 7.31, 7.1], [-12.42, 10.68, 7.54], [-10.64, 8.78, 9.76], [-12.42, 5.87, 10.23], [-12.42, 10.28, 12.6], [-10.64, 7.39, 13.05], [-12.43, 5.63, 15.37], [-12.37, 9.01, 15.82], [-10.73, 7.42, 18.38], [-12.41, 4.43, 18.52], [-8.86, 7.31, 7.1], [-10.64, 4.38, 7.54], [-7.09, 8.78, 9.76], [-8.87, 5.87, 10.23], [-10.64, 3.99, 12.6], [-7.1, 7.39, 13.05], [-8.94, 5.5, 15.51], [-8.83, 8.89, 15.93], [-7.24, 6.5, 18.31], [-8.63, 3.72, 19.61], [-5.32, 7.31, 7.1], [-7.1, 4.38, 7.54], [-5.32, 2.49, 9.76], [-5.32, 5.87, 10.23], [-7.1, 3.99, 12.6], [-3.55, 7.39, 13.05], [-5.38, 5.36, 15.34], [-7.14, 2.45, 16.02], [-3.92, 6.05, 18.36], [-5.03, 2.96, 18.78], [0.01, 1.01, 7.1], [-0.0, 4.38, 7.54], [-17.74, 8.78, 9.76], [-17.74, 12.16, 10.23], [0.0, 3.99, 12.6], [-17.74, 7.39, 13.05], [-17.77, 11.75, 15.4], [0.05, 2.44, 15.71], [-17.71, 7.08, 18.38], [-17.51, 10.3, 18.47], [-1.77, 7.31, 7.1], [-3.55, 4.38, 7.54], [-1.77, 2.49, 9.76], [-1.78, 5.87, 10.23], [-3.55, 3.99, 12.6], [-1.77, 1.09, 13.05], [-1.73, 5.4, 15.44], [-3.5, 2.47, 15.82], [-0.3, 6.73, 18.83], [-1.17, 3.57, 18.5], [-13.5, 7.44, 31.0], [-14.38, 10.56, 31.02], [-16.6, 7.24, 31.02], [-13.15, 4.61, 31.02], [-14.87, 5.88, 31.27], [-12.64, 9.34, 31.23], [-15.3, 8.75, 31.2], [-11.84, 6.18, 31.3], [-16.0, 11.88, 31.2], [-15.92, 11.6, 29.09], [-12.02, 6.44, 29.2], [-12.38, 9.1, 29.19], [-15.55, 8.95, 29.13], [-17.23, 10.07, 29.11], [-16.74, 7.2, 29.1], [-12.96, 4.54, 29.08], [-14.1, 10.48, 29.11], [-13.81, 7.6, 29.03], [-13.61, 7.43, 26.97], [-14.42, 10.63, 27.13], [-16.55, 7.01, 27.09], [-13.24, 4.73, 27.01], [-14.89, 5.87, 27.05], [-12.65, 9.3, 27.09], [-15.37, 8.74, 27.02], [-11.84, 6.24, 27.13], [-16.19, 11.8, 27.01], [-16.02, 11.58, 24.97], [-12.12, 6.4, 25.11], [-12.49, 9.08, 25.05], [-15.66, 8.9, 24.96], [-17.3, 10.03, 25.03], [-16.84, 7.18, 25.02], [-13.08, 4.51, 24.98], [-14.25, 10.4, 25.05], [-13.89, 7.58, 24.92], [-13.72, 7.38, 22.84], [-14.52, 10.56, 22.97], [-16.68, 6.99, 22.9], [-13.36, 4.65, 22.89], [-15.0, 5.83, 22.94], [-12.76, 9.24, 22.95], [-15.49, 8.7, 22.92], [-11.97, 6.17, 23.03], [-16.31, 11.75, 22.99], [-16.08, 11.59, 20.99], [-12.27, 6.35, 20.98], [-12.56, 9.05, 20.86], [-15.74, 8.73, 20.86], [-17.41, 10.04, 20.92], [-17.03, 7.14, 20.84], [-13.05, 4.41, 20.87], [-14.38, 10.36, 20.89], [-14.02, 7.5, 20.78], [-7.0, 5.34, 31.0], [-7.88, 8.46, 31.02], [-10.09, 5.15, 31.02], [-6.64, 2.51, 31.02], [-8.36, 3.78, 31.27], [-6.14, 7.24, 31.23], [-8.79, 6.65, 31.2], [-5.33, 4.08, 31.3], [-9.5, 9.78, 31.2], [-9.42, 9.5, 29.09], [-5.52, 4.34, 29.2], [-5.88, 7.0, 29.19], [-9.04, 6.85, 29.13], [-10.73, 7.97, 29.11], [-10.23, 5.11, 29.1], [-6.46, 2.44, 29.08], [-7.59, 8.38, 29.11], [-7.3, 5.5, 29.03], [-7.11, 5.33, 26.97], [-7.91, 8.53, 27.13], [-10.05, 4.91, 27.09], [-6.73, 2.63, 27.01], [-8.39, 3.77, 27.05], [-6.15, 7.21, 27.09], [-8.87, 6.64, 27.02], [-5.33, 4.14, 27.13], [-9.69, 9.71, 27.01], [-9.53, 9.49, 24.98], [-5.62, 4.33, 25.12], [-5.96, 7.01, 25.06], [-9.18, 6.85, 25.0], [-10.84, 7.96, 25.02], [-10.34, 5.1, 25.05], [-6.57, 2.45, 24.99], [-7.75, 8.33, 25.08], [-7.38, 5.51, 24.96], [-7.2, 5.4, 22.9], [-7.98, 8.52, 23.03], [-10.16, 4.9, 22.96], [-6.83, 2.63, 22.89], [-8.46, 3.8, 22.95], [-6.23, 7.23, 23.02], [-8.98, 6.65, 23.01], [-5.46, 4.17, 23.05], [-9.81, 9.65, 22.99], [-9.57, 9.37, 21.03], [-5.67, 4.57, 21.03], [-5.92, 7.27, 20.93], [-9.15, 6.6, 20.99], [-10.84, 7.8, 20.89], [-10.31, 4.89, 20.88], [-6.72, 2.79, 20.81], [-7.81, 8.34, 20.92], [-7.42, 5.57, 20.75], [-0.5, 3.25, 31.0], [-1.37, 6.37, 31.02], [-3.59, 3.05, 31.02], [-0.14, 0.41, 31.02], [-1.86, 1.68, 31.27], [0.37, 5.14, 31.23], [-2.29, 4.55, 31.2], [-18.34, 8.28, 31.3], [-2.99, 7.68, 31.2], [-2.91, 7.4, 29.09], [-18.53, 8.54, 29.2], [0.63, 4.9, 29.19], [-2.54, 4.75, 29.13], [-4.22, 5.87, 29.11], [-3.73, 3.01, 29.1], [0.05, 0.34, 29.08], [-1.09, 6.29, 29.11], [-0.8, 3.4, 29.03], [-0.6, 3.23, 26.97], [-1.41, 6.43, 27.13], [-3.54, 2.81, 27.09], [-0.23, 0.53, 27.01], [-1.88, 1.68, 27.05], [0.36, 5.11, 27.09], [-2.36, 4.54, 27.02], [-18.34, 8.33, 27.13], [-3.18, 7.61, 27.01], [-3.03, 7.41, 24.98], [-18.61, 8.5, 25.11], [0.57, 4.86, 25.09], [-2.68, 4.76, 25.0], [-4.32, 5.87, 25.03], [-3.84, 3.02, 25.06], [-0.05, 0.32, 25.0], [-1.25, 6.23, 25.11], [-0.87, 3.4, 24.96], [-0.71, 3.21, 22.91], [-1.49, 6.41, 23.08], [-3.64, 2.84, 23.01], [-0.35, 0.5, 22.94], [-1.98, 1.67, 23.04], [0.26, 5.08, 23.09], [-2.46, 4.54, 22.99], [-18.47, 8.29, 23.03], [-3.29, 7.64, 22.99], [-2.82, 7.39, 21.04], [-18.81, 8.48, 20.97], [0.38, 4.89, 21.05], [-2.66, 4.62, 20.92], [-4.22, 5.99, 20.94], [-3.99, 3.05, 21.01], [-0.2, 0.3, 20.92], [-1.23, 6.23, 21.03], [-1.03, 3.34, 20.85]], "relaxed_positions_A": [[-15.96, 7.31, 7.1], [-15.97, 10.68, 7.54], [-14.19, 8.78, 9.76], [-15.97, 5.87, 10.23], [-15.97, 10.28, 12.6], [-14.19, 7.39, 13.05], [-15.99, 5.57, 15.3], [-15.9, 8.87, 15.69], [-14.09, 7.33, 18.08], [-14.14, 10.63, 18.3], [-12.41, 7.31, 7.1], [-12.42, 10.68, 7.54], [-10.64, 8.78, 9.76], [-12.42, 5.87, 10.23], [-12.42, 10.28, 12.6], [-10.64, 7.39, 13.05], [-12.44, 5.63, 15.22], [-12.37, 9.03, 15.68], [-10.67, 7.39, 18.02], [-12.38, 4.47, 18.22], [-8.86, 7.31, 7.1], [-10.64, 4.38, 7.54], [-7.09, 8.78, 9.76], [-8.87, 5.87, 10.23], [-10.64, 3.99, 12.6], [-7.1, 7.39, 13.05], [-8.96, 5.53, 15.3], [-8.83, 8.95, 15.77], [-7.17, 6.31, 17.91], [-8.57, 3.69, 19.41], [-5.32, 7.31, 7.1], [-7.1, 4.38, 7.54], [-5.32, 2.49, 9.76], [-5.32, 5.87, 10.23], [-7.1, 3.99, 12.6], [-3.55, 7.39, 13.05], [-5.37, 5.33, 15.17], [-7.17, 2.47, 15.83], [-3.87, 6.05, 18.03], [-5.02, 2.99, 18.36], [0.01, 1.01, 7.1], [-0.0, 4.38, 7.54], [-17.74, 8.78, 9.76], [-17.74, 12.16, 10.23], [0.0, 3.99, 12.6], [-17.74, 7.39, 13.05], [-17.77, 11.78, 15.23], [0.1, 2.47, 15.59], [-17.71, 7.1, 18.15], [-17.51, 10.36, 18.16], [-1.77, 7.31, 7.1], [-3.55, 4.38, 7.54], [-1.77, 2.49, 9.76], [-1.78, 5.87, 10.23], [-3.55, 3.99, 12.6], [-1.77, 1.09, 13.05], [-1.75, 5.41, 15.25], [-3.45, 2.5, 15.63], [-0.54, 6.7, 18.43], [-1.22, 3.55, 18.24], [-13.51, 7.46, 30.62], [-14.39, 10.58, 30.64], [-16.61, 7.26, 30.64], [-13.16, 4.63, 30.64], [-14.88, 5.89, 30.89], [-12.65, 9.35, 30.85], [-15.31, 8.77, 30.82], [-11.85, 6.2, 30.91], [-16.01, 11.9, 30.82], [-15.93, 11.61, 28.7], [-12.03, 6.46, 28.82], [-12.39, 9.12, 28.8], [-15.55, 8.96, 28.75], [-17.24, 10.09, 28.73], [-16.75, 7.22, 28.72], [-12.97, 4.56, 28.7], [-14.11, 10.5, 28.73], [-13.82, 7.62, 28.65], [-13.62, 7.44, 26.59], [-14.42, 10.65, 26.74], [-16.56, 7.03, 26.71], [-13.25, 4.74, 26.63], [-14.9, 5.89, 26.66], [-12.66, 9.32, 26.71], [-15.38, 8.75, 26.64], [-11.85, 6.25, 26.75], [-16.2, 11.82, 26.63], [-16.03, 11.62, 24.6], [-12.11, 6.43, 24.73], [-12.47, 9.15, 24.65], [-15.62, 8.85, 24.58], [-17.26, 10.04, 24.62], [-16.84, 7.19, 24.65], [-13.04, 4.56, 24.58], [-14.28, 10.43, 24.64], [-13.85, 7.62, 24.51], [-13.7, 7.41, 22.4], [-14.44, 10.61, 22.51], [-16.66, 7.07, 22.5], [-13.33, 4.69, 22.48], [-14.98, 5.88, 22.56], [-12.74, 9.28, 22.54], [-15.42, 8.75, 22.53], [-11.91, 6.17, 22.62], [-16.25, 11.8, 22.63], [-16.08, 11.62, 20.63], [-12.24, 6.41, 20.56], [-12.43, 9.07, 20.46], [-15.73, 8.84, 20.49], [-17.39, 10.1, 20.49], [-16.98, 7.2, 20.43], [-12.98, 4.48, 20.46], [-14.28, 10.41, 20.46], [-13.96, 7.58, 20.33], [-7.01, 5.36, 30.62], [-7.89, 8.48, 30.64], [-10.1, 5.16, 30.64], [-6.65, 2.53, 30.64], [-8.37, 3.8, 30.89], [-6.14, 7.26, 30.85], [-8.8, 6.67, 30.82], [-5.34, 4.1, 30.91], [-9.51, 9.8, 30.82], [-9.43, 9.52, 28.7], [-5.53, 4.36, 28.82], [-5.89, 7.02, 28.8], [-9.05, 6.87, 28.75], [-10.73, 7.99, 28.73], [-10.24, 5.13, 28.72], [-6.47, 2.46, 28.7], [-7.6, 8.4, 28.73], [-7.31, 5.52, 28.65], [-7.12, 5.35, 26.59], [-7.92, 8.55, 26.74], [-10.06, 4.93, 26.71], [-6.74, 2.65, 26.63], [-8.39, 3.79, 26.66], [-6.15, 7.23, 26.71], [-8.88, 6.66, 26.64], [-5.34, 4.16, 26.75], [-9.7, 9.72, 26.63], [-9.54, 9.51, 24.58], [-5.6, 4.38, 24.74], [-5.92, 7.07, 24.67], [-9.17, 6.86, 24.6], [-10.84, 7.98, 24.6], [-10.35, 5.13, 24.68], [-6.54, 2.5, 24.6], [-7.74, 8.36, 24.71], [-7.34, 5.57, 24.56], [-7.19, 5.43, 22.48], [-7.94, 8.55, 22.68], [-10.13, 4.95, 22.58], [-6.78, 2.64, 22.53], [-8.42, 3.82, 22.54], [-6.23, 7.25, 22.63], [-8.91, 6.68, 22.6], [-5.42, 4.19, 22.65], [-9.76, 9.69, 22.58], [-9.58, 9.37, 20.61], [-5.59, 4.6, 20.6], [-5.93, 7.19, 20.53], [-9.05, 6.68, 20.56], [-10.79, 7.78, 20.41], [-10.2, 4.89, 20.52], [-6.61, 2.71, 20.47], [-7.75, 8.39, 20.61], [-7.39, 5.53, 20.33], [-0.5, 3.26, 30.62], [-1.38, 6.39, 30.64], [-3.6, 3.07, 30.64], [-0.15, 0.43, 30.64], [-1.87, 1.7, 30.89], [0.36, 5.16, 30.85], [-2.3, 4.57, 30.82], [-18.35, 8.3, 30.91], [-3.0, 7.7, 30.82], [-2.92, 7.42, 28.7], [-18.54, 8.56, 28.82], [0.62, 4.92, 28.8], [-2.54, 4.77, 28.75], [-4.23, 5.89, 28.73], [-3.74, 3.03, 28.72], [0.04, 0.36, 28.7], [-1.1, 6.31, 28.73], [-0.81, 3.42, 28.65], [-0.61, 3.25, 26.59], [-1.41, 6.45, 26.74], [-3.55, 2.83, 26.71], [-0.24, 0.55, 26.63], [-1.89, 1.69, 26.66], [0.35, 5.13, 26.71], [-2.37, 4.56, 26.64], [-18.35, 8.35, 26.75], [-3.19, 7.63, 26.63], [-3.05, 7.46, 24.61], [-18.58, 8.55, 24.73], [0.62, 4.92, 24.69], [-2.67, 4.75, 24.62], [-4.3, 5.9, 24.62], [-3.85, 3.04, 24.69], [-0.0, 0.37, 24.62], [-1.29, 6.27, 24.7], [-0.83, 3.47, 24.58], [-0.69, 3.3, 22.51], [-1.45, 6.5, 22.63], [-3.64, 2.92, 22.61], [-0.36, 0.58, 22.58], [-1.97, 1.76, 22.68], [0.25, 5.18, 22.69], [-2.4, 4.61, 22.62], [-18.42, 8.32, 22.64], [-3.28, 7.67, 22.62], [-2.88, 7.51, 20.63], [-18.77, 8.6, 20.58], [0.44, 4.97, 20.66], [-2.62, 4.75, 20.58], [-4.2, 6.04, 20.47], [-3.95, 3.13, 20.58], [-0.07, 0.37, 20.63], [-1.18, 6.38, 20.59], [-1.02, 3.41, 20.46]], "largest_force_eV_per_A": 0.044}, "run_times": ["structure search with the learned potential PET-MAD and D3 (222 atoms): 396 s on 16 vCPUs (AMD EPYC).", "r²SCAN+rVV10 relaxation of a slab in our DFT code, 4 runs (60 to 222 atoms): 176 to 4,066 s each on 16 vCPUs (AMD EPYC, Intel Xeon).", "r²SCAN+rVV10 single point of a slab in our DFT code (222 atoms): 348 s on 60 vCPUs (AMD EPYC).", "r²SCAN+rVV10 single point of a slab in our DFT code, 2 runs (60 to 162 atoms): 102 to 143 s each on 16 vCPUs (AMD EPYC)."]}